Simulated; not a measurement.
{"material": "amorphous SiO₂/largely crystalline HfO₂ with an oxide layer of 75% Sr and 25% Li", "family": "dipole layers between amorphous silica and largely crystalline hafnia", "design": {"dopant": "Sr", "codopant": "Li", "share": 25}, "added_cations_1e14_per_cm2": {"Li": 1.81, "Sr": 5.44}, "method": "Learned potentials made this structure. NEP89 quenched the two films, and PET-MAD relaxed them, and then, with every mass set to 25 u, melted the middle of the stack at 5000 K, held it at 3200 K for 4.5 ps, cooled it to 1400 K in 9 ps and then to 100 K, and relaxed it. r²SCAN at 500 eV (PAW, Γ point, dipole correction) then relaxed it for up to 12 steps, towards 0.12 eV/Å. Atoms tagged 0 stayed where the potentials put them, and those tagged 2 moved as one body. The undoped stacks' and crystalline oxides' values were calculated beforehand in the DFT code, with the same PAW files. A threshold shift is the vacuum step of a blank, which is the same stack with a layer of HfO₂, less this stack's.", "check_against_measurements": "This method missed its check: for six elements, differences between mean shifts were 0.32 V off, where 0.25 was allowed and predicting no change gives 0.44. That supports a large change's direction, and not its size. The other quantities are unchecked. No measured shift was compared for Li. Measured with Sr alone, in other stacks: the most negative of five caps of unknown dose (Kirsch et al., Applied Physics Letters, 2008), whose shifts were 0.25 to 0.6 V in size (Sivasubramani et al., VLSI Symposium 2007).", "limits": "There is no silicon channel, gate metal or fixed charge, and the layer was put at the interface by hand. The potentials have no explicit long-range electrostatics. PET-MAD's energies favour large dipoles more than r²SCAN's do, so it probably exaggerates differences between layers. The slab's free faces can set its gap. The melt's height is fixed by an assumed volume for each oxide, which the added thickness mostly repeats.", "note": "This is one small glass. Its step scatters from glass to glass by 0.6 to 1.2 V, depending on the layer, so only the mean of many is a prediction. A state's shares are as the DFT code divides it among the atoms, and another division would give other shares.", "zero_of_the_shifts": "The blank only adds HfO₂ to HfO₂, which should shift nothing, yet its vacuum step lies 0.26 ± 0.05 V from that of the stack with no layer, for an unknown cause. So the zero of these shifts is unsure by about that much, and those from the blank were mostly more negative than the measured ones.", "threshold_shift_of_all_cells_V": {"mean": -1.219, "standard_error": 0.075, "cells": 128, "mean_from_the_stack_with_no_layer": -0.954}, "r2SCAN": {"vacuum_step_hafnia_less_silica_eV": -0.837, "slab_gap_eV": 4.307, "highest_filled_state_shares": {"Si": 0.04, "O": 0.94, "Hf": 0.0, "Li": 0.0, "Sr": 0.01}, "lowest_empty_state_shares": {"Si": 0.01, "O": 0.47, "Hf": 0.47, "Li": 0.0, "Sr": 0.04}, "threshold_shift_V": -0.942, "largest_force_left_eV_per_angstrom": 0.111, "dopants": {"Li": {"effective_coordination_number": 3.5, "oxygen_bond_angstrom": 1.932, "share_of_its_oxygens_on_Si": 0.5, "share_of_its_oxygens_on_Hf": 0.5}, "Sr": {"effective_coordination_number": 4.96, "oxygen_bond_angstrom": 2.517, "share_of_its_oxygens_on_Si": 0.67, "share_of_its_oxygens_on_Hf": 0.48}}, "Si_O_Si_bridges": 41, "oxygens_on_one_Si": 14, "O_O_bonds": 0}, "structure_from_the_learned_potentials": {"cell_angstrom": [10.5, 10.5, 29.0], "elements": "Si O O Si O O O O O O O O O O Si O O O O Si O Si O Si O O O Si O O Si O Si Si O O O O O Si O O Si Si Si Si Si O O O O O O Si Si O O O Si Si Si Si O O O O O O Si Si O O O O O Hf O O Hf Hf O O O Hf Hf O Hf O Hf O O Hf O O O O O O O O O O Hf Hf O Hf O Hf Hf Hf O O Hf O O O O O O O O Hf O O O O O O Hf O O Hf O Hf Hf O Hf O Hf Hf Hf O O O O Li Li O Sr O O Sr Sr Sr O O Sr Sr O", "tags": "011000001100101101111111010100100110011011101011111001101100001100000110122221121212221222111222221221211121111121112211121121211222111122212122111111111111111", "positions_angstrom": [[5.218, 5.362, 8.183], [0.286, 6.895, 12.429], [9.106, 3.892, 10.116], [4.324, 3.213, 6.294], [1.137, 1.319, 6.11], [6.629, 0.207, 6.312], [0.399, 10.289, 8.264], [4.559, 6.758, 7.624], [2.328, 6.834, 10.499], [9.284, 7.963, 14.444], [2.836, 3.386, 5.652], [2.194, 7.564, 6.84], [0.797, 8.616, 10.326], [7.838, 1.337, 8.429], [1.65, 3.206, 9.541], [8.964, 9.248, 9.852], [4.456, 1.588, 6.422], [6.729, 10.285, 10.419], [6.347, 5.903, 12.29], [0.884, 2.126, 13.183], [5.297, 5.228, 9.787], [3.31, 8.163, 10.369], [1.436, 0.811, 12.347], [8.272, 10.239, 10.958], [0.028, 6.51, 5.691], [4.323, 1.968, 16.214], [10.154, 7.907, 7.845], [0.397, 8.104, 14.62], [5.563, 3.87, 5.418], [4.366, 4.037, 7.716], [3.372, 3.525, 12.101], [4.326, 9.26, 6.471], [7.028, 4.199, 6.12], [9.943, 5.048, 9.302], [1.307, 9.034, 13.624], [3.38, 8.829, 8.836], [7.637, 2.713, 6.328], [4.718, 7.477, 10.866], [4.576, 2.72, 12.747], [1.472, 2.885, 6.388], [3.869, 5.1, 12.049], [9.927, 6.458, 10.105], [6.401, 0.968, 9.321], [0.607, 7.782, 6.521], [0.771, 7.078, 10.96], [0.201, 0.11, 6.642], [5.632, 0.998, 16.409], [8.183, 9.732, 12.458], [2.016, 3.318, 12.979], [6.507, 1.782, 17.54], [5.872, 2.196, 10.115], [1.792, 2.91, 7.98], [9.182, 0.542, 6.331], [5.092, 5.936, 11.312], [9.696, 2.552, 10.881], [9.522, 5.233, 7.741], [8.756, 1.274, 10.859], [2.99, 3.183, 10.476], [10.381, 8.952, 9.077], [7.81, 1.194, 6.827], [5.103, 0.162, 6.864], [3.623, 8.076, 7.41], [0.571, 2.174, 10.111], [0.51, 1.654, 14.665], [5.194, 0.178, 8.472], [0.514, 9.245, 5.807], [6.644, 5.122, 7.415], [0.252, 3.848, 5.915], [9.777, 5.136, 6.154], [2.325, 10.005, 12.778], [1.015, 4.688, 9.512], [8.309, 4.967, 5.432], [0.396, 1.892, 19.766], [5.579, 8.538, 21.758], [5.58, 5.819, 21.573], [2.082, 7.074, 23.155], [2.081, 5.82, 21.573], [3.999, 1.907, 19.19], [9.27, 6.026, 19.489], [5.577, 1.818, 23.146], [7.302, 9.979, 19.856], [3.827, 0.525, 23.511], [5.492, 4.298, 18.114], [7.328, 9.656, 22.044], [0.329, 4.411, 22.061], [2.076, 3.293, 21.765], [4.176, 8.608, 18.177], [7.325, 2.966, 23.581], [9.076, 1.818, 23.149], [9.078, 3.297, 21.768], [0.313, 9.921, 19.872], [2.499, 6.219, 16.252], [7.389, 2.114, 19.766], [7.328, 8.22, 23.577], [2.072, 0.57, 21.56], [9.082, 5.824, 21.579], [9.075, 0.571, 21.56], [2.08, 8.54, 21.757], [8.975, 7.416, 18.091], [0.326, 2.965, 23.582], [5.577, 0.567, 21.559], [0.458, 8.999, 16.039], [3.828, 4.408, 22.053], [2.213, 0.715, 19.408], [0.357, 4.617, 19.938], [5.394, 5.835, 19.447], [3.83, 8.222, 23.576], [1.98, 6.005, 19.489], [7.504, 3.57, 17.936], [0.366, 3.241, 18.34], [3.647, 7.123, 19.453], [1.433, 7.021, 17.743], [5.579, 7.072, 23.156], [3.683, 4.646, 19.896], [3.722, 7.721, 16.436], [1.93, 2.046, 17.716], [7.325, 0.524, 23.516], [3.832, 5.777, 23.528], [7.378, 5.055, 19.727], [0.349, 7.242, 19.892], [9.197, 2.232, 17.818], [3.829, 9.657, 22.04], [9.373, 4.722, 17.932], [7.387, 4.284, 16.1], [7.33, 5.777, 23.534], [3.514, 10.419, 13.754], [9.08, 8.543, 21.766], [2.203, 9.714, 18.057], [9.054, 0.801, 19.403], [5.579, 3.292, 21.762], [0.337, 5.778, 23.536], [2.075, 1.818, 23.148], [1.989, 4.627, 17.826], [5.794, 0.882, 19.447], [3.696, 3.365, 17.671], [9.176, 10.045, 17.831], [0.33, 9.658, 22.042], [0.324, 0.524, 23.517], [9.082, 7.075, 23.162], [0.214, 8.684, 18.191], [7.328, 4.411, 22.059], [3.984, 9.931, 19.904], [3.826, 2.966, 23.577], [0.333, 8.221, 23.575], [3.722, 4.663, 15.978], [4.652, 3.278, 9.579], [7.526, 8.662, 18.443], [3.024, 9.343, 11.449], [2.276, 0.354, 15.798], [6.46, 0.656, 15.094], [1.026, 6.62, 14.995], [5.562, 0.538, 12.667], [8.974, 0.11, 15.286], [8.4, 7.31, 12.225], [5.914, 7.516, 18.47], [5.239, 10.252, 17.465], [9.004, 6.084, 15.992], [5.526, 4.2, 14.469], [10.06, 2.78, 12.442]]}, "structure_after_r2SCAN": {"cell_angstrom": [10.5, 10.5, 29.0], "elements": "Si O O Si O O O O O O O O O O Si O O O O Si O Si O Si O O O Si O O Si O Si Si O O O O O Si O O Si Si Si Si Si O O O O O O Si Si O O O Si Si Si Si O O O O O O Si Si O O O O O Hf O O Hf Hf O O O Hf Hf O Hf O Hf O O Hf O O O O O O O O O O Hf Hf O Hf O Hf Hf Hf O O Hf O O O O O O O O Hf O O O O O O Hf O O Hf O Hf Hf O Hf O Hf Hf Hf O O O O Li Li O Sr O O Sr Sr Sr O O Sr Sr O", "tags": "011000001100101101111111010100100110011011101011111001101100001100000110122221121212221222111222221221211121111121112211121121211222111122212122111111111111111", "positions_angstrom": [[5.218, 5.362, 8.183], [0.323, 6.746, 12.408], [9.115, 3.935, 10.106], [4.324, 3.213, 6.294], [1.137, 1.319, 6.11], [6.629, 0.207, 6.312], [0.399, 10.289, 8.264], [4.559, 6.758, 7.624], [2.382, 6.916, 10.542], [9.655, 8.23, 14.455], [2.836, 3.386, 5.652], [2.194, 7.564, 6.84], [0.773, 8.631, 10.354], [7.838, 1.337, 8.429], [1.678, 3.272, 9.529], [8.963, 9.286, 9.81], [4.456, 1.588, 6.422], [6.766, 10.295, 10.408], [6.482, 5.967, 12.199], [0.999, 2.326, 13.114], [5.333, 5.256, 9.78], [3.373, 8.229, 10.367], [1.625, 1.054, 12.276], [8.315, 10.278, 10.929], [0.028, 6.51, 5.691], [4.875, 2.389, 16.032], [10.154, 7.907, 7.845], [0.765, 8.414, 14.526], [5.563, 3.87, 5.418], [4.366, 4.037, 7.716], [3.433, 3.696, 12.073], [4.326, 9.26, 6.471], [7.028, 4.199, 6.12], [9.949, 5.096, 9.3], [1.4, 9.153, 13.237], [3.38, 8.829, 8.836], [7.637, 2.713, 6.328], [4.796, 7.561, 10.84], [4.619, 2.853, 12.694], [1.472, 2.885, 6.388], [3.956, 5.25, 12.025], [9.94, 6.512, 10.079], [6.408, 0.962, 9.314], [0.607, 7.782, 6.521], [0.804, 7.081, 10.965], [0.201, 0.11, 6.642], [6.127, 1.353, 16.188], [8.27, 9.78, 12.428], [2.058, 3.57, 12.928], [7.141, 2.046, 17.255], [5.889, 2.18, 10.138], [1.792, 2.91, 7.98], [9.182, 0.542, 6.331], [5.187, 6.03, 11.274], [9.722, 2.606, 10.863], [9.522, 5.233, 7.741], [8.78, 1.327, 10.86], [3.02, 3.308, 10.459], [10.381, 8.952, 9.077], [7.81, 1.194, 6.827], [5.103, 0.162, 6.864], [3.623, 8.076, 7.41], [0.598, 2.239, 10.102], [0.709, 1.892, 14.615], [5.194, 0.178, 8.472], [0.514, 9.245, 5.807], [6.644, 5.122, 7.415], [0.252, 3.848, 5.915], [9.777, 5.136, 6.154], [2.474, 10.194, 12.618], [1.031, 4.751, 9.486], [8.309, 4.967, 5.432], [0.99, 2.28, 19.555], [6.18, 8.939, 21.493], [6.181, 6.22, 21.308], [2.683, 7.474, 22.89], [2.682, 6.221, 21.308], [4.61, 2.29, 18.953], [9.838, 6.388, 19.201], [6.178, 2.219, 22.882], [7.895, 10.34, 19.6], [4.428, 0.926, 23.246], [6.117, 4.667, 17.859], [7.929, 10.057, 21.779], [0.93, 4.812, 21.796], [2.677, 3.694, 21.5], [4.699, 8.946, 17.909], [7.927, 3.366, 23.316], [9.677, 2.219, 22.884], [9.68, 3.697, 21.503], [0.905, 10.306, 19.608], [3.096, 6.614, 15.994], [7.95, 2.486, 19.495], [7.929, 8.621, 23.312], [2.673, 0.971, 21.295], [9.684, 6.225, 21.314], [9.677, 0.972, 21.295], [2.682, 8.941, 21.492], [9.612, 7.726, 17.757], [0.928, 3.366, 23.317], [6.178, 0.968, 21.294], [1.017, 9.409, 15.808], [4.43, 4.809, 21.788], [2.821, 1.115, 19.166], [0.949, 5.024, 19.676], [6.014, 6.228, 19.178], [4.432, 8.623, 23.311], [2.578, 6.421, 19.234], [8.076, 3.872, 17.683], [0.938, 3.61, 18.132], [4.276, 7.507, 19.271], [2.21, 7.535, 17.533], [6.181, 7.473, 22.891], [4.263, 5.014, 19.568], [4.371, 8.075, 16.135], [2.527, 2.481, 17.516], [7.927, 0.924, 23.251], [4.433, 6.178, 23.263], [7.969, 5.443, 19.498], [0.922, 7.624, 19.605], [9.801, 2.563, 17.602], [4.431, 10.057, 21.775], [9.916, 5.039, 17.684], [7.957, 4.441, 15.807], [7.931, 6.178, 23.269], [3.668, 10.519, 13.618], [9.681, 8.944, 21.501], [2.785, 10.148, 17.793], [9.633, 1.161, 19.153], [6.18, 3.693, 21.497], [0.938, 6.178, 23.272], [2.677, 2.219, 22.883], [2.525, 5.07, 17.561], [6.372, 1.22, 19.188], [4.258, 3.818, 17.509], [9.718, 10.371, 17.608], [0.932, 10.059, 21.777], [0.925, 0.924, 23.252], [9.683, 7.476, 22.897], [0.789, 9.046, 17.958], [7.93, 4.811, 21.794], [4.566, 10.313, 19.648], [4.428, 3.367, 23.312], [0.935, 8.622, 23.31], [4.299, 5.04, 15.772], [4.692, 3.298, 9.617], [8.146, 9.003, 18.14], [3.143, 9.534, 11.286], [2.707, 0.856, 15.631], [6.82, 0.992, 14.801], [1.505, 6.974, 14.858], [5.7, 0.718, 12.56], [9.294, 0.328, 15.136], [8.511, 7.412, 12.304], [6.496, 7.9, 18.203], [5.742, 10.607, 17.221], [9.652, 6.106, 15.593], [5.978, 4.24, 14.275], [10.106, 2.879, 12.418]]}, "run_times": ["melt and quench of 2 cells with the learned potential PET-MAD, 64 runs (159 atoms): 2,457 to 6,247 s each on 4 vCPUs (AMD EPYC, Intel Xeon).", "r²SCAN relaxation, 128 runs (159 atoms): 148 to 805 s each on 16 vCPUs (AMD EPYC, Intel Xeon).", "HSE06 single point, 4 runs (159 atoms): 485 to 818 s each on 16 vCPUs (AMD EPYC, Intel Xeon)."]}